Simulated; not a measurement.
{"formula": "CaAu2In4", "space_group": "Cmmm", "property": "plasma frequency and Fermi velocity", "method": {"name": "r²SCAN", "program": "The DFT code and BoltzTraP2 26.3.1", "known_error": "In our tests on 28 metals, its plasma frequencies missed the measured ones by 13% in the median and were mostly too high, most of all in the magnets Fe and FeSn, at 1.7 and 2.6 times the measured."}, "notes": ["BoltzTraP2 interpolated the bands from 1368 irreducible k-points. The sums over the Fermi surface are at 300 K, without spin–orbit coupling. The plasma frequency is Drude's, unscreened. All electrons are taken to have one mean free path λ, which isn't calculated. Correlations that make electrons heavier are left out."], "structure": {"cell": {"a": 4.452, "b": 17.736, "c": 4.284}, "sites": [["Ca", "2a", 0, 0, 0], ["Au", "4j", 0, 0.4248, 0.5], ["In", "4i", 0, 0.3153, 0], ["In", "4j", 0, 0.1724, 0.5]], "relaxed_in": "r²SCAN", "starting_structure": "a calculated one from the Alexandria database"}, "values": {"plasma_frequency_eV": 5.88, "rms_fermi_velocity_1e5_m_per_s": 10.4, "resistivity_times_mean_free_path_1e-16_ohm_m2": 15.6, "lowest_plasma_frequency_eV": 4.05, "highest_plasma_frequency_eV": 6.9, "resistivity_times_mean_free_path_along_best_axis_1e-16_ohm_m2": 12.0, "resistivity_times_mean_free_path_along_worst_axis_1e-16_ohm_m2": 29.1}, "ground_state": {"method": "r²SCAN", "program": "dft", "energy_above_hull_meV_per_atom": 119, "magnetic_order": "none"}, "notes_on_the_results": {"notes": ["The plasma frequency is 6.90 eV along a, 6.30 along c and 4.05 along b, with a root mean square of 5.88. On their own k-mesh, these sums have 0.29 states per eV and atom at the Fermi level.", "The resistivity times λ is 12.0 × 10⁻¹⁶ Ω m² along a, 13.5 along c and 29.1 along b, with a harmonic mean of 15.6."]}, "run_times": {"this_property": ["r²SCAN single point with band energies (7 atoms, 270 k-points, bands at 88 k-points): 33 s on 4 vCPUs (Intel Xeon).", "r²SCAN single point with band energies, 6 runs (7 atoms, 270 k-points): from 11 s (bands at 216 k-points) to 22 s (bands at 1,368 k-points) on 16 vCPUs (Intel Xeon), summing to 92 s.", "BoltzTraP2, band interpolation and Boltzmann transport, 4 runs (7 atoms): from 8 s (6 bands, 528 irreducible k-points) to 17 s (6 bands, 1,368 irreducible k-points) on 4 vCPUs (AMD EPYC), summing to 55 s.", "Together these used 30 vCPU-minutes."]}}